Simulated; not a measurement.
{"formula": "La2PdO4", "space_group": "Cmce", "property": "refractive index and optical absorption", "method": {"name": "r²SCAN by independent particles, moved to HSE06's gap, without excitons, local fields, phonons or spin–orbit coupling", "program": "dft", "known_error": "In our tests on 54 crystals with direct gaps over 1.2 eV, it missed the refractive index measured below the gap by 3% on average, while Abbe numbers were about a quarter too high, and absorption near the edge was often only half the measured."}, "notes": ["The onsets share the error of HSE06's gap. We have no test on such crystals, and in our tests on nine compounds of Pd, Pt or Ir without moments, none an oxide, fluoride or chloride, HSE06 missed the measured gap by 0.3 eV on average, either way."], "caution": "Some of these results are doubtful; see the notes after them.", "values": {"refractive_index_at_long_wavelengths": 2.5, "electronic_permittivity": 6.34, "refractive_index_at_589_nm": 4.19, "refractive_index_at_589_nm_by_polarisation": {"along a": 2.2, "along b": 5.16, "along c": 5.22}, "birefringence_at_long_wavelengths": 0.588, "birefringence_at_589_nm": 3.019, "abbe_number": null, "onset_of_direct_absorption_at_1_per_μm_eV": 2.03, "onset_above_band_gap_eV": 0.65, "onset_of_direct_absorption_at_10_per_μm_eV": 2.06, "direct_absorption_at_589_nm_per_μm": 48, "efficiency_of_an_ideal_solar_cell_0.5_μm_thick_by_direct_absorption_percent": 15.1}, "structure": {"cell": {"a": 12.873, "b": 5.731, "c": 5.729}, "sites": [["La", "8d", 0.3472, 0, 0], ["Pd", "4a", 0, 0, 0], ["O", "8e", 0.25, 0.2426, 0.25], ["O", "8f", 0, 0.2038, 0.7038]], "relaxed_in": "r²SCAN", "starting_structure": "a calculated one from the Alexandria database"}, "ground_state": {"method": "r²SCAN", "program": "dft", "energy_above_hull_meV_per_atom": 24, "magnetic_order": "none"}, "notes_on_the_results": {"notes": ["Every transition is moved up by 1.02 eV, which makes the least direct gap 1.42 eV, as in HSE06. The band gap in HSE06 is 1.37 eV, and without phonons nothing is absorbed between the two.", "The transition across r²SCAN's least direct gap, at Γ, is forbidden or nearly so: its Kane energy 2|p|²/m is under 0.01 eV. The first transition at that point whose mean Kane energy is 1 eV or more lies 2.88 eV higher.", "Direct absorption that is under 1 per μm, but can still matter in a thick piece, begins at the least direct gap of 1.42 eV.", "Some polarisation reaches 1 per μm at 2.02 eV, and at 2.31 eV all of them do, a spread of 0.29 eV. By axis, it is first reached at 2.31 eV along a, 2.02 eV along b and 2.02 eV along c.", "Up to 8 eV, the mean ε₂, smoothed by 0.1 eV, has peaks of 9.7 at 2.1 eV, 2.3 at 4.4 eV and 4.7 at 5.7 eV.", "Light of 589 nm lies above the direct gap, so the index there is the real part of a complex one, which we haven't tested and which can change fast with the wavelength. The mean index doesn't rise from 656 nm to 486, where it is 3.15 and 2.20, so it has no Abbe number.", "The mean indices, the absorption, its onsets and the efficiency are from n and k averaged over the three principal polarisations, whose permittivities are the eigenvalues of the complex tensor. The electronic permittivity is the mean of those eigenvalues in the static limit, and so needn't be the mean index squared. At 589 nm the three polarisations have indices of 2.20, 5.16 and 5.22, and coefficients 4πk/λ of 0.14, 72 and 73 per μm. Where the polarisations differ much, a real film or powder can be far from their mean, depending on its grains' size and orientation.", "Sunlight (AM1.5G) offers 33.9 mA/cm² above the band gap of 1.37 eV, of which a film 500 nm thick on a mirror, with no reflection at its front, absorbs 15.6. With only the radiative loss of a perfect absorber with that gap, a film's efficiency would be 15.1%. That is as uncertain as the absorption near the edge.", "The shift exceeds the gap that it corrects, so the strength of the absorption near the edge is uncertain. r²SCAN misplaces the f levels of La, so the transitions from or to them are unreliable.", "The remaining notes are on the crystal's structure and ground state.", "In r²SCAN, a gap as narrow as this crystal's is often half the real one, or less."]}, "run_times": {"this_property": ["HSE06 single point with band energies (14 atoms, 90 k-points, bands at 4 k-points): 39 s on 16 vCPUs (AMD EPYC).", "r²SCAN single point with independent-particle optics (14 atoms, 144 k-points, 36-point k-mesh for the optics, 167 bands, k·p interpolation between the k-points): 70 s on 4 vCPUs (AMD EPYC).", "r²SCAN single point with independent-particle optics (14 atoms, 144 k-points, 1 k-point for the optics, 75 empty bands): 24 s on 4 vCPUs (AMD EPYC).", "Together these used 17 vCPU-minutes."]}}